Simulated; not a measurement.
{"formula": "BaCoZn2Ga", "space_group": "P4/mmm", "property": "orbital make-up of the electronic states", "method": {"name": "r²SCAN, with Löwdin's projections of the states", "program": "our DFT code", "known_error": "In our tests on 61 crystals, our DFT code and VASP agreed within 0.05 eV on a centre and 1 point on a share nine times in ten, but another choice of orbitals often changes a share by 10 to 60% of itself, and typically moves a centre by 0.1 eV, or by 0.3 for an early metal's d and 0.7 for a metal's p."}, "notes": ["Our DFT code projects the states on free atoms' orbitals, made orthogonal by Löwdin's method, and our own script averages over energy, so counts and shares are approximate.", "A shell's centre is the mean energy of the middle 80% of its filled states, over all its element's atoms, and its marks are the means around their 10% and 90% points. Its count includes its share of the bonds, so a formally empty shell has one too.", "In our tests against measurement (in arXiv:1505.05245 and arXiv:2007.11150), r²SCAN put the d states of Zn and Cd 1.6 to 3.2 eV too high.", "Energies are from the Fermi level, and states are counted down to −12 eV, or −17 for Ba 5p, Zn 3d, Ga 4s and Ga 4p. A shell may have gaps between its marks, so its centre is a mean and needn't be a level. Weight in a distant band can pull a mark far out, and the centre too.", "Densities of states are of both spins, and are converged to about 5%, except beside narrow peaks and in dips. Those at the Fermi level are averaged over about 0.1 eV, so beside a steep edge they take in its tail.", "The rest of the states lies in shells that aren't named, such as most elements' outer s, or in no orbital, as between the atoms. Most metals' empty p shells aren't projected on, so their neighbours' counts and shares take in part of that weight.", "The empty d shell of Ba is projected on for the shares, and not for the counts.", "The d shell of Ba is wide enough to take in part of the neighbours' states, so its weight at the Fermi level can be too high.", "These states are calculated without spin–orbit coupling, which would split Ba 5p.", "The remaining notes are on the crystal's structure and ground state.", "r²SCAN puts the magnetic metals Cr, Fe and Co too low in energy beside many of their compounds, so one that has been made can seem unstable, most of all where that element is among its competing phases."], "caution": "The crystal's structure or ground state is in some doubt; see the notes after the results.", "values": {"filled_shells": {"Ba 5p": {"electrons_per_atom": 6.0, "centre_eV": -13.96, "lower_mark_eV": -14.1, "upper_mark_eV": -13.3}, "Co 3d": {"electrons_per_atom": 8.1, "centre_eV": -1.99, "lower_mark_eV": -3.1, "upper_mark_eV": -1.1}, "Zn 3d": {"electrons_per_atom": 10.0, "centre_eV": -7.26, "lower_mark_eV": -7.4, "upper_mark_eV": -7.1}, "Ga 4s": {"electrons_per_atom": 1.6, "centre_eV": -6.19, "lower_mark_eV": -7.9, "upper_mark_eV": -3.7}, "Ga 4p": {"electrons_per_atom": 2.9, "centre_eV": -2.42, "lower_mark_eV": -6.5, "upper_mark_eV": -0.8}}, "states_at_the_fermi_level_per_eV_per_atom": 0.28, "mean_states_per_eV_per_atom_in_ranges_from_the_fermi_level": {"−1.5 to 0 eV": 0.62, "−0.3 to 0 eV": 0.18, "0 to 0.3 eV": 0.69, "0 to 1.5 eV": 0.52}, "shares_at_the_fermi_level_percent": {"Ba 5d": 49, "Co 3d": 26, "Ga 4p": 11, "Zn 3d": 1, "Ga 4s": 1, "the rest": 12}, "states_at_the_fermi_level_per_eV_per_atom_of_its_element": {"Ba 5d": 0.7, "Co 3d": 0.37, "Zn 3d": 0.007, "Ga 4s": 0.011, "Ga 4p": 0.16}}, "structure": {"cell": {"a": 4.771, "c": 4.61}, "sites": [["Ba", "1a", 0, 0, 0], ["Co", "1d", 0.5, 0.5, 0.5], ["Zn", "2e", 0, 0.5, 0.5], ["Ga", "1c", 0.5, 0.5, 0]], "relaxed_in": "r²SCAN", "starting_structure": "a calculated one from the Alexandria database"}, "ground_state": {"method": "r²SCAN", "program": "our DFT code", "energy_above_hull_meV_per_atom": 95, "magnetic_order": "antiferromagnetic"}, "notes_on_the_results": {"notes": ["Within 1.5 eV of the Fermi level the density of states, per eV and atom and averaged over about 0.1 eV, is highest (1.44) at −1.40 eV. It stays above half of that from −1.88 to −0.93 eV, which reaches beyond those 1.5 eV. Within 1.5 eV of the Fermi level it is lowest (0.16) at −0.25 eV.", "The remaining notes are on the crystal's structure and ground state.", "Only some starts reach its moments, and DFT often gives such a metal moments that the real one lacks, so this one's may not be real."]}, "run_times": {"this_property": ["Our DFT code, r²SCAN single point with density of states, 2 runs (10 atoms, 8×8×8 k-mesh, 14×14×14 k-mesh for the density of states, spin-polarised): 46 to 51 s each on 16 vCPUs (AMD EPYC).", "Of these, the runs added for the analysis of the shells (methods run: r²SCAN) used 14 vCPU-minutes.", "Of these, the runs added for the analysis of the Fermi level (methods run: r²SCAN) used 12 vCPU-minutes.", "A calculation may also rest on runs that weren't added for it."]}}